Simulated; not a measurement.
{"formula": "RhV3S6", "space_group": "P-1", "property": "electronic permittivity and Born charges", "method": {"name": "HSE06 perturbation theory, with the ions held, on the structure from r²SCAN, in its magnetic order", "program": "dft", "known_error": "In our tests of HSE06 on 15 magnetic insulators, beside four in which it gave no value or didn't finish, the electronic permittivity was typically 6% from the measured one, and no crystal's mean error was much over 10%, except in two compounds of Eu, whose values were 20 and 51% too high."}, "notes": ["HSE06, or a U, can also open a gap in a crystal that is really a metal, and an insulator's response then doesn't apply to it.", "The indices and the reflectance, at normal incidence, hold well below the gap and above the vibrations, and the polarisability is by Clausius and Mossotti's relation. A single permittivity is a mean over directions, and the single index and the reflectance follow from the mean electronic permittivity. The principal indices are listed lowest first, and the birefringence is their spread.", "Tensors have x along a and y in the plane of a and b, and a Born tensor is that of the atom at its site's listed position, with a row for each direction of the field. An element's sites are numbered in the structure's order.", "The structure's stability wasn't tested in HSE06.", "The remaining notes are on the crystal's structure and ground state.", "r²SCAN can give a metal moments that are too large, or that the real one lacks, and can choose the wrong order."], "caution": "Some of these results are doubtful; see the notes after them.", "values": {"electronic_permittivity": 14.6, "refractive_index": 3.82, "principal_refractive_indices": [3.576, 3.695, 4.167], "birefringence": 0.591, "reflectance_below_the_gap": 0.342, "electronic_polarisability_Å3_per_formula_unit": 32.7, "electronic_permittivity_tensor": [[13.7, 0.2, 0.7], [0.2, 12.9, -0.1], [0.7, -0.1, 17.2]], "born_charges_e": [{"site": "Rh", "mean": 0.68, "tensor": [[0.02, -0.09, -0.08], [-0.06, 0.16, -0.07], [0.19, -0.24, 1.85]]}, {"site": "V1", "mean": 2.98, "tensor": [[3.34, -0.61, 0.46], [1.78, 2.87, -0.29], [0.09, -0.29, 2.73]]}, {"site": "V2", "mean": 2.98, "tensor": [[3.03, 0.44, 0.3], [-0.49, 2.42, -0.07], [0.25, -0.05, 3.5]]}, {"site": "S1", "mean": -1.58, "tensor": [[-1.98, -0.14, 0.38], [-0.1, -0.91, -0.02], [0.65, -0.18, -1.84]]}, {"site": "S2", "mean": -1.66, "tensor": [[-1.39, 0.32, -0.34], [0.2, -1.5, 0.57], [-0.2, 0.77, -2.11]]}, {"site": "S3", "mean": -1.57, "tensor": [[-1.34, -0.26, -0.53], [-0.47, -1.52, -0.29], [-0.84, -0.28, -1.84]]}]}, "structure": {"cell": {"a": 5.844, "b": 5.91, "c": 6.522, "alpha": 90.22, "beta": 116.41, "gamma": 120.05}, "sites": [["Rh", "1a", 0, 0, 0], ["V", "1g", 0, 0.5, 0.5], ["V", "2i", 0.3513, 0.1745, 0.5157], ["S", "2i", 0.1584, 0.9132, 0.7462], ["S", "2i", 0.1577, 0.7457, 0.2449], ["S", "2i", 0.4986, 0.5899, 0.7507]], "relaxed_in": "r²SCAN", "starting_structure": "a calculated one from the Alexandria database"}, "ground_state": {"method": "r²SCAN", "program": "dft", "energy_above_hull_meV_per_atom": 40, "magnetic_order": "antiferromagnetic"}, "notes_on_the_results": {"notes": ["Those differ slightly, which adds to the error of any difference between the runs, and can by itself fail a check.", "The field's first k-mesh was too coarse, so HSE06's response is from a finer one.", "The crystal has no gap in r²SCAN, and a separate run found one of 1.03 eV in HSE06.", "Where the gap without exact exchange is narrow or closed, as it is here, HSE06's electronic permittivity can be far off.", "The remaining notes are on the crystal's structure and ground state.", "The ground state's bands, in r²SCAN, touch or overlap only slightly, and that functional can close a real gap."]}, "run_times": {"this_property": ["HSE06 single point (20 atoms, 24 k-points, spin-polarised): 3.9 min on 16 vCPUs (Intel Xeon).", "HSE06 DFPT permittivity and Born charges with their ground state (20 atoms, 24 k-points, spin-polarised): 75 min on 32 vCPUs (Intel Xeon).", "PBEsol+U single point, 12 runs (20 atoms, spin-polarised): from 22 s (18 k-points, light settings) to 50 s (32 k-points) on 4 vCPUs (Intel Xeon), summing to 6.9 min.", "PBEsol+U single point (20 atoms, 140 k-points, spin-polarised): 55 s on 16 vCPUs (Intel Xeon).", "PBEsol+U search for the lowest filling of the orbitals, 2 runs (20 atoms, 12 k-points, spin-polarised, light settings): 19 s to 1.7 min each on 4 vCPUs (Intel Xeon).", "PBEsol+U single point with band energies, 3 runs (20 atoms, 140 k-points, spin-polarised): from 17 s to 94 s (both of those: bands at 45 k-points) on 16 vCPUs, summing to 3.0 min.", "HSE06 DFPT permittivity and Born charges with their ground state (20 atoms, 108 k-points, further k-points of its own for the field's response, spin-polarised): 3.1 h on 32 vCPUs (Intel Xeon).", "Together these used 143 vCPU-hours."]}}